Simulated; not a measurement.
{"series": "The ions of BHₙF, in the gas", "what_changes": "the number of H ligands, n", "about": "These values are gathered from the members' own records, and the series may have further members that aren't given here. A pair of members is compared in the methods that have both. The methods disagree on it if two put it in opposite orders, each by more than any stated margin, and it's otherwise too close to tell if one is within that margin. Signs are counted likewise. A percentage is null where the mean size is within the margin. Agreement between methods doesn't show that they're right.", "quantities": [{"quantity": "the vertical ionisation energy, in eV", "methods_and_checks": ["Single points in PySCF, in a triple-zeta basis with diffuse functions (quadruple zeta for CCSD(T)), on ωB97X-D3(BJ) structures, with a shared spin–orbit shift and, unless the value is vertical, zero-point energy. A member may never have been made. The check that follows covers only the members that are marked as within it. On 58 measured vertical ionisation energies of main-group molecules (all closed-shell, and mostly halides, hydrides and organics), ωB97M-V is off by a mean of 0.14 eV (1.3%), which passes the limit of 3% that was set beforehand, as do its trends."], "members": [{"member": "BF", "note": "It's within the check.", "ωB97M-V": 11.16, "PBE0-D3(BJ)": 10.94, "r²SCAN-D4": 10.76, "B2GP-PLYP-D3(BJ)": 10.97, "CCSD(T)": 11.2}, {"member": "BHF", "ωB97M-V": 9.07, "PBE0-D3(BJ)": 9.37, "r²SCAN-D4": 9.4, "B2GP-PLYP-D3(BJ)": 9.22, "CCSD(T)": 9.17}, {"member": "BH2F", "note": "It's within the check.", "ωB97M-V": 12.56, "PBE0-D3(BJ)": 12.43, "r²SCAN-D4": 12.24, "B2GP-PLYP-D3(BJ)": 12.62, "CCSD(T)": 12.8}], "agreement": {"margin": 0.05, "all methods": {"on_each_member's_sign": {"agree": 3, "disagree": 0}, "on_each_pair's_order": {"agree": 3, "disagree": 0}}, "PBE0-D3(BJ) against ωB97M-V": {"on_each_member's_sign": {"agree": 3, "disagree": 0}, "on_each_pair's_order": {"agree": 3, "disagree": 0}, "mean_difference": -0.0167, "mean_absolute_difference_as_percent_of_the_mean_size": 2.0, "mean_absolute_difference_in_changes_between_members_as_percent_of_their_mean_size": 14.9}, "r²SCAN-D4 against ωB97M-V": {"on_each_member's_sign": {"agree": 3, "disagree": 0}, "on_each_pair's_order": {"agree": 3, "disagree": 0}, "mean_difference": -0.13, "mean_absolute_difference_as_percent_of_the_mean_size": 3.2, "mean_absolute_difference_in_changes_between_members_as_percent_of_their_mean_size": 20.9}, "B2GP-PLYP-D3(BJ) against ωB97M-V": {"on_each_member's_sign": {"agree": 3, "disagree": 0}, "on_each_pair's_order": {"agree": 3, "disagree": 0}, "mean_difference": 0.00667, "mean_absolute_difference_as_percent_of_the_mean_size": 1.2, "mean_absolute_difference_in_changes_between_members_as_percent_of_their_mean_size": 9.7}, "CCSD(T) against ωB97M-V": {"on_each_member's_sign": {"agree": 3, "disagree": 0}, "on_each_pair's_order": {"agree": 3, "disagree": 0}, "mean_difference": 0.127, "mean_absolute_difference_as_percent_of_the_mean_size": 1.2, "mean_absolute_difference_in_changes_between_members_as_percent_of_their_mean_size": 5.7}}}, {"quantity": "the adiabatic ionisation energy, in eV", "methods_and_checks": ["Single points in PySCF, in a triple-zeta basis with diffuse functions (quadruple zeta for CCSD(T)), on ωB97X-D3(BJ) structures, with a shared spin–orbit shift and, unless the value is vertical, zero-point energy. A member may never have been made. Each ion has the lowest form that any start reached. Other isomers weren't searched for, and may lie lower. The check that follows covers only the members that are marked as within it. On 34 measured adiabatic ionisation energies of main-group molecules (mostly small hydrides, halides and alkyls, and none of Ga, In, Sn or Zn), ωB97M-V is off by a mean of 0.16 eV (1.6%), which passes the limit of 3% that was set beforehand, as do its trends."], "members": [{"member": "BF", "note": "It's within the check.", "ωB97M-V": 11.09, "PBE0-D3(BJ)": 10.85, "r²SCAN-D4": 10.69, "B2GP-PLYP-D3(BJ)": 10.88, "CCSD(T)": 11.11}, {"member": "BHF", "note": "It's within the check.", "ωB97M-V": 7.82, "PBE0-D3(BJ)": 8.1, "r²SCAN-D4": 8.16, "B2GP-PLYP-D3(BJ)": 7.93, "CCSD(T)": 7.91}, {"member": "BH2F", "note": "It's within the check.", "ωB97M-V": 11.83, "PBE0-D3(BJ)": 11.68, "r²SCAN-D4": 11.57, "B2GP-PLYP-D3(BJ)": 11.84, "CCSD(T)": 11.98}], "agreement": {"margin": 0.05, "all methods": {"on_each_member's_sign": {"agree": 3, "disagree": 0}, "on_each_pair's_order": {"agree": 3, "disagree": 0}}, "PBE0-D3(BJ) against ωB97M-V": {"on_each_member's_sign": {"agree": 3, "disagree": 0}, "on_each_pair's_order": {"agree": 3, "disagree": 0}, "mean_difference": -0.0367, "mean_absolute_difference_as_percent_of_the_mean_size": 2.2, "mean_absolute_difference_in_changes_between_members_as_percent_of_their_mean_size": 13.0}, "r²SCAN-D4 against ωB97M-V": {"on_each_member's_sign": {"agree": 3, "disagree": 0}, "on_each_pair's_order": {"agree": 3, "disagree": 0}, "mean_difference": -0.107, "mean_absolute_difference_as_percent_of_the_mean_size": 3.3, "mean_absolute_difference_in_changes_between_members_as_percent_of_their_mean_size": 18.5}, "B2GP-PLYP-D3(BJ) against ωB97M-V": {"on_each_member's_sign": {"agree": 3, "disagree": 0}, "on_each_pair's_order": {"agree": 3, "disagree": 0}, "mean_difference": -0.03, "mean_absolute_difference_as_percent_of_the_mean_size": 1.1, "mean_absolute_difference_in_changes_between_members_as_percent_of_their_mean_size": 8.0}, "CCSD(T) against ωB97M-V": {"on_each_member's_sign": {"agree": 3, "disagree": 0}, "on_each_pair's_order": {"agree": 3, "disagree": 0}, "mean_difference": 0.0867, "mean_absolute_difference_as_percent_of_the_mean_size": 0.8, "mean_absolute_difference_in_changes_between_members_as_percent_of_their_mean_size": 3.2}}}, {"quantity": "the peak of the total cross section for ionisation by electrons, in Å²", "methods_and_checks": ["The binary-encounter-Bethe (BEB) model, on PySCF's Hartree–Fock orbitals with its threshold moved to DFT's ionisation energy, or on G₀W₀'s levels from ωB97X-D3(BJ). Both have core potentials beyond Ne. On 13 measured peak cross sections of main-group molecules (etchants, CO2 and halides of Si, Ga, Ge and Sn), BEB on Hartree–Fock's levels is off by a mean of 1.54 Å² (20.6%), and it misses the limits that were set beforehand (20% in values, 50% in their differences, and 85% of those with the right sign). On those 13, BEB on G₀W₀'s levels is off by 22.7%, and misses the limits too. On 7 more (alcohols, oxides of nitrogen and C2H2), which are too few to judge, the two are off by 12.5% and 20.6%, or 16.1% and 19.5% with a rough value for SiMe4."], "members": [{"member": "BF", "BEB on Hartree–Fock's levels": 2.71, "BEB on G₀W₀'s levels": 2.9}, {"member": "BHF", "BEB on Hartree–Fock's levels": 3.17, "BEB on G₀W₀'s levels": 3.38}, {"member": "BH2F", "BEB on Hartree–Fock's levels": 3.35, "BEB on G₀W₀'s levels": 3.55}], "agreement": {"BEB on G₀W₀'s levels against BEB on Hartree–Fock's levels": {"on_each_member's_sign": {"agree": 3, "disagree": 0}, "on_each_pair's_order": {"agree": 3, "disagree": 0}, "mean_difference": 0.2, "mean_absolute_difference_as_percent_of_the_mean_size": 6.5, "mean_absolute_difference_in_changes_between_members_as_percent_of_their_mean_size": 3.1}}}, {"quantity": "the mean static electronic polarisability, in Å³", "methods_and_checks": ["ωB97M-V without its VV10 term, in PySCF, with all electrons in x2c-TZVPPall and diffuse functions. The polarisability is the electronic part alone, from the dipole in small static fields. The check that follows covers only the members that are marked as within it. On 16 measured polarisabilities (of hydrides, halides, three metallocenes and OsO4), ωB97M-V is off by a mean of 0.31 Å³ (3.6%), which passes the limit of 6% that was set beforehand, as do its trends."], "members": [{"member": "BF", "note": "It's within the check.", "ωB97M-V": 3.04}, {"member": "BHF", "ωB97M-V": 3.03}, {"member": "BH2F", "ωB97M-V": 2.53}]}]}